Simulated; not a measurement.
{"formula": "Ag2Mg3I8", "space_group": "C2/m", "property": "orbital make-up of the electronic states", "method": {"name": "r²SCAN+rVV10, with Löwdin's projections of the states", "program": "our DFT code", "known_error": "In our tests on 61 crystals, our DFT code and VASP agreed within 0.05 eV on a centre and 1 point on a share nine times in ten, but another choice of orbitals often changes a share by 10 to 60% of itself, and typically moves a centre by 0.1 eV, or by 0.3 for an early metal's d and 0.7 for a metal's p."}, "notes": ["Our DFT code projects the states on free atoms' orbitals, made orthogonal by Löwdin's method, and our own script averages over energy, so counts and shares are approximate.", "A shell's centre is the mean energy of the middle 80% of its filled states, over all its element's atoms, and its marks are the means around their 10% and 90% points. Its count includes its share of the bonds, so a formally empty shell has one too.", "Energies are from the valence-band top, and states are counted down to −12 eV, or −17 for I 5p. A shell may have gaps between its marks, so its centre is a mean and needn't be a level. Weight in a distant band can pull a mark far out, and the centre too.", "The shares of the highest filled and the lowest empty state are means over any states that are degenerate with them. Those within 0.3 eV can differ, since a flatter band nearby can outweigh that state.", "These states are calculated without spin–orbit coupling, which would split I 5p.", "The remaining notes are on the crystal's structure and ground state.", "r²SCAN+rVV10 puts Cu's and Ag's filled d levels too high, so such a compound's gap is typically 1 to 2 eV too narrow, and can close.", "With spin–orbit coupling a gap in r²SCAN+rVV10 is usually too narrow, so it needn't be nearer the real one than the gap without."], "caution": "Some of these results are doubtful; see the notes after them.", "structure": {"cell": {"a": 14.65, "b": 8.618, "c": 7.437, "beta": 110.47}, "sites": [["Ag", "4i", 0.3921, 0, 0.932], ["Mg", "2a", 0, 0, 0], ["Mg", "4h", 0, 0.2481, 0.5], ["I", "4i", 0.1224, 0, 0.7536], ["I", "4i", 0.3741, 0, 0.2859], ["I", "8j", 0.121, 0.2272, 0.2644]], "relaxed_in": "r²SCAN+rVV10", "starting_structure": "a calculated one from the Alexandria database"}, "values": {"filled_shells": {"Ag 4d": {"electrons_per_atom": 9.9, "centre_eV": -2.78, "lower_mark_eV": -3.7, "upper_mark_eV": -1.0}, "I 5p": {"electrons_per_atom": 5.6, "centre_eV": -1.83, "lower_mark_eV": -3.7, "upper_mark_eV": -0.5}}, "shares_within_0.3_eV_of_the_valence_band_top_percent": {"I 5p": 83, "Ag 4d": 15, "the rest": 2}, "shares_within_0.3_eV_of_the_conduction_band_bottom_percent": {"I 5p": 23, "Ag 4d": 2, "the rest": 75}, "shares_of_the_highest_filled_state_percent": {"I 5p": 82, "Ag 4d": 17, "the rest": 1}, "shares_of_the_lowest_empty_state_percent": {"I 5p": 22, "Ag 4d": 2, "the rest": 76}}, "ground_state": {"method": "r²SCAN+rVV10", "program": "our DFT code", "energy_above_hull_meV_per_atom": 25, "magnetic_order": "none"}, "notes_on_the_results": {"notes": ["The rest of the states lies in shells that aren't named, such as most elements' outer s, or in no orbital, as between the atoms. At the conduction-band bottom it is so large that the named shells are a poor description. Most metals' empty p shells aren't projected on, so their neighbours' counts and shares take in part of that weight."]}, "run_times": {"this_property": ["Our DFT code, r²SCAN+rVV10 single point with density of states (13 atoms, 4×4×4 k-mesh, 8×8×8 k-mesh for the density of states): 96 s on 16 vCPUs (Intel Xeon)."]}}